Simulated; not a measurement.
{"formula": "BaCu", "space_group": "R-3m", "property": "relaxed structure and formation energy", "method": {"name": "r²SCAN+rVV10", "program": "dft", "known_error": "On layered crystals in our tests, it missed measured formation enthalpies by 0.08 eV per atom and volumes by 1.9% on average. Its competing phases and elements may have used any of our builds. Put on one zero, their energies agreed within 0.13 meV per atom in nine of ten, but about one magnetic run in fifty ended in another state."}, "notes": ["A learned potential took the relaxation's first steps, and DFT finished it. No distortion of lower symmetry was looked for, except any that an order of spins or orbitals brings, so the crystal may be unstable against one.", "In our tests the cohesive energies of 22 transition metals missed by 0.4 eV per atom on average, and a compound carries its elements' errors in proportion.", "The states at the Fermi level are averaged over about 0.1 eV."], "caution": "Some of these results are doubtful; see the notes after them.", "values": {"formation_energy_eV_per_atom": null, "cohesive_energy_eV_per_atom": 3.2, "band_gap_eV": 0.0, "states_at_fermi_level_per_eV_per_atom": 0.59, "unenhanced_sommerfeld_coefficient_mJ_per_K2_per_mol_of_atoms": 1.39, "density_g_per_cm3": 4.81, "volume_Å3_per_atom": 34.67, "magnetic_order": "antiferromagnetic", "kind_of_order_is_decided_in_this_method": true, "net_moment_μB_per_formula_unit": 0.0, "dimensions_of_bonding": 2, "is_polar": false, "nearest_neighbours_Å": {"Cu–Cu": 2.55, "Ba–Cu": 3.28}, "neighbours": {"Ba": "6 Cu (3 at 3.28 and 3 at 3.29 Å)", "Cu": "3 Cu at 2.55 Å and 6 Ba (3 at 3.28 and 3 at 3.29 Å)"}, "energy_above_hull_meV_per_atom": null}, "structure": {"cell": {"a": 4.412, "c": 24.686}, "sites": [["Ba", "6c", 0, 0, 0.084], ["Cu", "6c", 0, 0, 0.3332]], "relaxed_in": "r²SCAN+rVV10", "before_relaxation": {"source": "a calculated one from the Alexandria database", "space_group": "R-3m", "cell": {"a": 4.493, "c": 24.799}, "sites": [["Ba", "6c", 0, 0, 0.0843], ["Cu", "6c", 0, 0, 0.3332]]}}, "notes_on_the_results": {"notes": ["The energy above the hull has no value, since the competing phases weren't searched for spins that no one atom holds, which could lower them too. Nor were the elements, so the formation energy, which such spins could change by much of its size, has no value either.", "The strongest bonds, judged by their lengths, form layers, and the shortest contact between those is Ba–Ba at 4.81 Å.", "The spin density's absolute value adds up to 0.24 μB per formula unit, and the moments within atomic spheres, without their signs, to 0.01. Before it's relaxed, this state lies 2.3 meV per atom below the one without spin, and 2.4 on a finer k-mesh. Another pattern of the spins is too close in energy to rank, so the pattern is in doubt, and with it the bands near the Fermi level. DFT often gives a metal weak moments that the real one lacks, so this one's may not be real.", "In its magnetic order, a distortion strains the crystal by up to 0.7% and shifts atoms by up to 0.03 Å, which is averaged out in the structure that is given."]}, "run_times": {"relaxation_and_ground_state": ["The learned potential PET-MAD, first guess at the structure, which DFT may not use (4 atoms): 14 s on 4 vCPUs (AMD EPYC).", "r²SCAN+rVV10 single point, 8 runs: from 7 s (4 atoms, 256 k-points, light settings) to 28 s (8 atoms, 128 k-points, spin-polarised, light settings) on 4 vCPUs, summing to 2.1 min.", "r²SCAN+rVV10 single point, 2 runs (8 atoms, 128 k-points, spin-polarised, light settings): 13 to 15 s each on 16 vCPUs (AMD EPYC).", "r²SCAN+rVV10 relaxation (4 atoms, 338 k-points, 5 steps): 15 s on 4 vCPUs (AMD EPYC).", "r²SCAN+rVV10 relaxation (4 atoms, 1,728 k-points, 4 steps): 12 s on 16 vCPUs (AMD EPYC).", "r²SCAN+rVV10 single point, 5 runs (8 atoms, spin-polarised): from 2.4 min to 8.7 min (both of those: 968 k-points) on 16 vCPUs (Intel Xeon), summing to 25 min.", "r²SCAN+rVV10 single point, 14 runs: from 12 s (4 atoms, 128 k-points, light settings) to 78 s (4 atoms, 4,000 k-points) on 4 vCPUs (Intel Xeon), summing to 9.4 min.", "r²SCAN+rVV10 relaxation (8 atoms, 320 k-points, spin-polarised, 6 steps): 3.6 min on 16 vCPUs (Intel Xeon).", "r²SCAN+rVV10 single point with band energies (8 atoms, 968 k-points, bands at 251 k-points, spin-polarised): 17 min on 16 vCPUs (Intel Xeon).", "Together these used 13 vCPU-hours."]}}